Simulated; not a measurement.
{"material": "NiAl(110) on VB(101) (CrB structure)", "family": "metal films on borides", "design": {"metal": "NiAl(110)", "substrate": "VB(101)"}, "interface": "NiAl(110) on VB(101) (CrB structure)", "metal_structure": "caesium chloride", "model": "A clean film on a clean face, at 0 K. It is strained to a common cell with at least six of its atoms to a layer, and never to a smaller one or a multiple of that, even where the two lattices match, so it usually meets the face at many different sites. The work of adhesion is the work to part them, or twice the metal's surface energy if that is less. The contact angle follows from it by the Young–Dupré equation.", "method": "r²SCAN+rVV10 with PAW at 450 eV, in the DFT code. The learned potential PET-MAD searched for the face's reconstruction and the film's placing, and DFT relaxed the lowest that it found, with the ceramic's lower half held and the film's outer layers rigid. There is no dipole correction. Each material's crystal and surface energy, and an insulator's band edges, were calculated once beforehand, and aren't among this design's timed runs.", "check_against_measurements": {"summary": "The work of adhesion was compared with published wetting, mostly read at second hand (Samsonov 1973, Passerone 2006 and 2007, and others). Nearly all is of liquid drops, whose works were divided by 0.78, the median ratio of the liquids' measured tensions to the calculated surface energies. On 18 pairs, changes were 1.21 J/m² off, against 1.36 for predicting none. All 18 were calculated to wet fully, though 13 were measured at over 90°, perhaps on oxidised faces. Each value is then twice the metal's surface energy, whatever the substrate. With one disputed pair, Cu on TiB₂, the method is no better than predicting no change. The height is unchecked. Those pairs are all on TiB₂, ZrB₂ and HfB₂, so the other borides are unchecked, as are films of Sb, Bi and compounds.", "properties": {"work of adhesion": {"bar": "missed, with an error in a change of 1.21 J/m² where at most 0.45 was allowed, and 55% of signs right where 80% were needed", "least_change_taken_as_resolved": "1.3 J/m²"}}}, "warnings": ["The film is perfectly ordered, and none of its elements is let gather at a face. Its contact angle is only formal."], "work_of_adhesion_J_per_m2": 3.45, "work_to_part_J_per_m2": 3.45, "work_to_part_before_sides_relax_J_per_m2": 4.68, "work_to_part_by_PET_MAD_J_per_m2": 2.9, "contact_angle_degrees": 43, "metal_surface_energy_J_per_m2": 2.0, "ceramic_surface_energy_mean_of_both_faces_J_per_m2": 3.91, "first_layer_above_highest_ceramic_atom_angstrom": 1.69, "first_layer_to_nearest_ceramic_atom": {"Al–V": {"least_angstrom": 2.42, "mean_angstrom": 2.66}, "Al–B": {"least_angstrom": 2.12, "mean_angstrom": 2.45}, "Ni–V": {"least_angstrom": 2.29, "mean_angstrom": 2.61}, "Ni–B": {"least_angstrom": 2.01, "mean_angstrom": 2.29}}, "in_the_top_angstrom_of_a_cell_of_the_bare_face": "4 B and 2 V", "area_angstrom2": 67.6, "film_principal_strains": [-0.0109, -0.0134], "angle_as_laid_between_film_shortest_in_plane_bond_and_face_shortest_repeat_degrees": 54.8, "k_mesh": [3, 3, 1], "crystals": ["VB is indexed in Cmcm, with a = 3.025 Å, b = 7.993 Å, c = 2.954 Å, as DFT relaxed it. It started from the Crystallography Open Database's entry 2107291, which PET-MAD relaxed first.", "NiAl is indexed in Pm-3m, with a = 2.857 Å, as DFT relaxed it. It started from the Crystallography Open Database's entry 9008802, which PET-MAD relaxed first."], "structure_relaxed_by_PET_MAD": {"cell_angstrom": [[0.0, 7.993, 0.0], [-8.457, 0.0, 0.0], [0.0, 0.0, 26.407]], "elements": ["V", "V", "V", "V", "B", "B", "B", "B", "V", "V", "V", "V", "B", "B", "B", "B", "V", "V", "V", "V", "B", "B", "B", "B", "V", "V", "V", "V", "B", "B", "B", "B", "V", "V", "B", "B", "V", "V", "B", "B", "V", "V", "V", "V", "B", "B", "B", "B", "V", "V", "V", "V", "B", "B", "B", "B", "V", "V", "V", "V", "B", "B", "B", "B", "Al", "Al", "Al", "Al", "Al", "Al", "Ni", "Ni", "Ni", "Ni", "Ni", "Ni", "Al", "Al", "Al", "Al", "Al", "Al", "Ni", "Ni", "Ni", "Ni", "Ni", "Ni", "Al", "Al", "Al", "Al", "Al", "Al", "Ni", "Ni", "Ni", "Ni", "Ni", "Ni", "Al", "Al", "Al", "Al", "Al", "Al", "Ni", "Ni", "Ni", "Ni", "Ni", "Ni"], "positions_angstrom": [[-3.676, 5.207, 5.536], [-7.904, 5.207, 5.536], [-1.561, 6.782, 5.536], [-5.79, 6.782, 5.536], [-3.634, 7.44, 5.5], [-7.862, 7.44, 5.5], [-1.52, 4.549, 5.5], [-5.748, 4.549, 5.5], [-2.591, 1.156, 6.544], [-6.819, 1.156, 6.544], [-0.477, 2.84, 6.545], [-4.705, 2.84, 6.545], [-2.584, 3.463, 6.384], [-6.813, 3.463, 6.384], [-0.47, 0.533, 6.384], [-4.698, 0.533, 6.384], [-1.497, 5.187, 7.592], [-5.725, 5.187, 7.592], [-3.611, 6.803, 7.592], [-7.839, 6.803, 7.592], [-1.49, 7.508, 7.57], [-5.718, 7.508, 7.57], [-3.604, 4.482, 7.57], [-7.833, 4.482, 7.57], [-0.416, 1.181, 8.627], [-4.645, 1.181, 8.627], [-2.53, 2.816, 8.627], [-6.759, 2.816, 8.627], [-0.416, 3.495, 8.627], [-4.645, 3.495, 8.627], [-2.53, 0.502, 8.627], [-6.759, 0.502, 8.627], [-3.561, 5.188, 9.705], [-7.792, 5.183, 9.718], [-3.559, 7.481, 9.7], [-7.787, 7.487, 9.715], [-1.442, 6.81, 9.718], [-5.679, 6.812, 9.717], [-1.442, 4.506, 9.698], [-5.672, 4.515, 9.714], [-2.474, 1.169, 10.745], [-6.704, 1.171, 10.774], [-0.361, 2.81, 10.747], [-4.594, 2.827, 10.737], [-2.479, 3.502, 10.719], [-6.703, 3.509, 10.748], [-0.36, 0.494, 10.775], [-4.595, 0.486, 10.74], [-1.409, 5.135, 11.83], [-5.643, 5.196, 11.884], [-3.507, 6.806, 11.822], [-7.756, 6.816, 11.852], [-1.402, 7.481, 11.869], [-5.615, 7.489, 11.872], [-3.508, 4.504, 11.813], [-7.756, 4.475, 11.833], [-0.336, 1.182, 12.896], [-4.527, 1.205, 12.766], [-2.493, 2.742, 12.717], [-6.61, 2.796, 12.776], [-0.354, 3.386, 12.844], [-4.544, 3.528, 12.825], [-2.466, 0.515, 12.837], [-6.626, 0.526, 12.901], [-9.914, 6.771, 14.131], [-9.878, 11.264, 14.874], [-12.775, 7.108, 14.534], [-12.745, 10.884, 14.838], [-15.616, 6.99, 14.611], [-15.734, 11.048, 15.1], [-8.566, 8.922, 15.164], [-8.003, 4.984, 13.777], [-11.068, 9.023, 14.783], [-11.798, 5.01, 13.808], [-14.447, 9.037, 14.837], [-14.165, 4.901, 14.71], [-9.992, 9.035, 16.954], [-9.942, 5.095, 16.841], [-12.753, 9.001, 16.772], [-12.722, 5.067, 16.693], [-15.552, 9.038, 16.97], [-15.59, 5.069, 16.791], [-8.544, 7.039, 16.874], [-8.624, 11.054, 16.966], [-11.311, 7.048, 16.693], [-11.344, 11.04, 16.881], [-14.172, 7.028, 16.68], [-14.107, 11.049, 16.876], [-9.948, 7.066, 18.887], [-9.948, 11.062, 18.887], [-12.767, 7.066, 18.887], [-12.767, 11.062, 18.887], [-15.586, 7.066, 18.887], [-15.586, 11.062, 18.887], [-8.539, 9.064, 18.887], [-8.539, 5.067, 18.887], [-11.358, 9.064, 18.887], [-11.358, 5.067, 18.887], [-14.177, 9.064, 18.887], [-14.177, 5.067, 18.887], [-9.948, 9.064, 20.907], [-9.948, 5.067, 20.907], [-12.767, 9.064, 20.907], [-12.767, 5.067, 20.907], [-15.586, 9.064, 20.907], [-15.586, 5.067, 20.907], [-8.539, 7.066, 20.907], [-8.539, 11.062, 20.907], [-11.358, 7.066, 20.907], [-11.358, 11.062, 20.907], [-14.177, 7.066, 20.907], [-14.177, 11.062, 20.907]]}, "structure_relaxed_by_DFT": {"cell_angstrom": [[0.0, 7.993, 0.0], [-8.457, 0.0, 0.0], [0.0, 0.0, 26.407]], "elements": ["V", "V", "V", "V", "B", "B", "B", "B", "V", "V", "V", "V", "B", "B", "B", "B", "V", "V", "V", "V", "B", "B", "B", "B", "V", "V", "V", "V", "B", "B", "B", "B", "V", "V", "B", "B", "V", "V", "B", "B", "V", "V", "V", "V", "B", "B", "B", "B", "V", "V", "V", "V", "B", "B", "B", "B", "V", "V", "V", "V", "B", "B", "B", "B", "Al", "Al", "Al", "Al", "Al", "Al", "Ni", "Ni", "Ni", "Ni", "Ni", "Ni", "Al", "Al", "Al", "Al", "Al", "Al", "Ni", "Ni", "Ni", "Ni", "Ni", "Ni", "Al", "Al", "Al", "Al", "Al", "Al", "Ni", "Ni", "Ni", "Ni", "Ni", "Ni", "Al", "Al", "Al", "Al", "Al", "Al", "Ni", "Ni", "Ni", "Ni", "Ni", "Ni"], "positions_angstrom": [[-3.676, 5.207, 5.536], [-7.904, 5.207, 5.536], [-1.561, 6.782, 5.536], [-5.79, 6.782, 5.536], [-3.634, 7.44, 5.5], [-7.862, 7.44, 5.5], [-1.52, 4.549, 5.5], [-5.748, 4.549, 5.5], [-2.591, 1.156, 6.544], [-6.819, 1.156, 6.544], [-0.477, 2.84, 6.545], [-4.705, 2.84, 6.545], [-2.584, 3.463, 6.384], [-6.813, 3.463, 6.384], [-0.47, 0.533, 6.384], [-4.698, 0.533, 6.384], [-1.497, 5.187, 7.592], [-5.725, 5.187, 7.592], [-3.611, 6.803, 7.592], [-7.839, 6.803, 7.592], [-1.49, 7.508, 7.57], [-5.718, 7.508, 7.57], [-3.604, 4.482, 7.57], [-7.833, 4.482, 7.57], [-0.416, 1.181, 8.627], [-4.645, 1.181, 8.627], [-2.53, 2.816, 8.627], [-6.759, 2.816, 8.627], [-0.416, 3.495, 8.627], [-4.645, 3.495, 8.627], [-2.53, 0.502, 8.627], [-6.759, 0.502, 8.627], [-3.568, 5.183, 9.697], [-7.794, 5.181, 9.709], [-3.56, 7.487, 9.696], [-7.79, 7.49, 9.709], [-1.448, 6.812, 9.708], [-5.681, 6.815, 9.702], [-1.443, 4.503, 9.697], [-5.675, 4.512, 9.712], [-2.47, 1.168, 10.728], [-6.703, 1.169, 10.751], [-0.36, 2.805, 10.717], [-4.596, 2.821, 10.714], [-2.484, 3.503, 10.702], [-6.71, 3.512, 10.727], [-0.36, 0.491, 10.763], [-4.596, 0.486, 10.724], [-1.407, 5.136, 11.815], [-5.646, 5.178, 11.861], [-3.511, 6.814, 11.802], [-7.755, 6.817, 11.824], [-1.396, 7.482, 11.879], [-5.612, 7.474, 11.874], [-3.503, 4.504, 11.81], [-7.759, 4.474, 11.822], [-0.319, 1.18, 12.876], [-4.521, 1.208, 12.749], [-2.48, 2.733, 12.695], [-6.608, 2.794, 12.744], [-0.349, 3.382, 12.832], [-4.541, 3.528, 12.816], [-2.456, 0.503, 12.829], [-6.618, 0.522, 12.884], [-9.903, 6.775, 14.174], [-9.877, 11.281, 14.843], [-12.769, 7.114, 14.508], [-12.73, 10.884, 14.824], [-15.614, 7.0, 14.571], [-15.728, 11.032, 15.057], [-8.584, 8.924, 15.149], [-8.014, 4.986, 13.77], [-11.071, 9.037, 14.761], [-11.771, 5.017, 13.804], [-14.449, 9.048, 14.79], [-14.156, 4.899, 14.654], [-10.007, 9.03, 16.914], [-9.946, 5.092, 16.8], [-12.758, 8.986, 16.722], [-12.723, 5.063, 16.632], [-15.543, 9.031, 16.92], [-15.593, 5.064, 16.724], [-8.544, 7.038, 16.827], [-8.624, 11.044, 16.919], [-11.316, 7.038, 16.657], [-11.346, 11.034, 16.842], [-14.175, 7.011, 16.635], [-14.111, 11.044, 16.836], [-9.95, 7.064, 18.838], [-9.95, 11.06, 18.838], [-12.769, 7.064, 18.838], [-12.769, 11.06, 18.838], [-15.588, 7.064, 18.838], [-15.588, 11.06, 18.838], [-8.541, 9.062, 18.838], [-8.541, 5.066, 18.838], [-11.36, 9.062, 18.838], [-11.36, 5.066, 18.838], [-14.179, 9.062, 18.838], [-14.179, 5.066, 18.838], [-9.95, 9.062, 20.858], [-9.95, 5.066, 20.858], [-12.769, 9.062, 20.858], [-12.769, 5.066, 20.858], [-15.588, 9.062, 20.858], [-15.588, 5.066, 20.858], [-8.541, 7.064, 20.858], [-8.541, 11.06, 20.858], [-11.36, 7.064, 20.858], [-11.36, 11.06, 20.858], [-14.179, 7.064, 20.858], [-14.179, 11.06, 20.858]]}, "run_times": ["search of a film's placings with PET-MAD (112 atoms): 98 s on 16 vCPUs (AMD EPYC).", "r²SCAN+rVV10 relaxation of a slab, 5 runs (48 to 112 atoms): 35 to 338 s each on 16 vCPUs (AMD EPYC, Intel Xeon)."]}